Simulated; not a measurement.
{"formula": "Y2Ti3O9", "space_group": "Pnma", "property": "elastic stiffness", "method": {"name": "r²SCAN, from the stresses under strains of about 1% with the atoms relaxed, at 0 K", "program": "dft", "known_error": "In our tests of r²SCAN on semiconductors and insulators without moments, the bulk modulus was typically 6% from the measured one (167 crystals), and the shear modulus 4%, mostly too high (57)."}, "notes": ["The constants are the independent ones, in Voigt's notation, with x along a and y in the plane of a and b.", "The first three moduli are a polycrystal's, as Hill's means of Reuss's and Voigt's bounds, and they give the sound speeds and the Debye temperature. The hydrostatic bulk modulus is a single crystal's, in the limit of zero pressure. The minimum conductivity is Cahill's estimate of what vibrations alone would carry in the same solid fully disordered, at high temperature, and isn't the crystal's.", "An elastically stable crystal can still have unstable vibrations.", "The remaining notes are on the crystal's structure and ground state.", "The gap in r²SCAN is typically 20 to 30% too narrow, by our tests."], "values": {"bulk_modulus_GPa": 184, "shear_modulus_GPa": 101, "young_modulus_GPa": 256, "poisson_ratio": 0.27, "elastically_stable": true, "elastic_constants_GPa": {"C11": 309, "C12": 102, "C13": 130, "C22": 341, "C23": 126, "C33": 288, "C44": 99.3, "C55": 92.3, "C66": 126}, "density_g_per_cm3": 4.71, "hydrostatic_bulk_modulus_GPa": 184, "bulk_modulus_bounds_GPa": [184, 184], "shear_modulus_bounds_GPa": [99.6, 102], "universal_anisotropy_index": 0.12, "bulk_over_shear_modulus": 1.82, "young_moduli_along_x_y_z_GPa": [242, 278, 210], "linear_compressibilities_along_x_y_z_per_TPa": [1.89, 1.67, 1.89], "longitudinal_sound_speed_km_per_s": 8.22, "transverse_sound_speed_km_per_s": 4.63, "mean_sound_speed_km_per_s": 5.15, "debye_temperature_K": 675, "minimum_lattice_thermal_conductivity_W_per_m_K": 1.9}, "structure": {"cell": {"a": 16.378, "b": 7.613, "c": 5.265}, "sites": [["Y", "4c", 0.0167, 0.25, 0.4902], ["Y", "4c", 0.1864, 0.25, 0.0166], ["Ti", "4a", 0, 0, 0], ["Ti", "8d", 0.1662, 0.5074, 0.5046], ["O", "4c", 0.1546, 0.25, 0.6036], ["O", "4c", 0.33, 0.25, 0.9377], ["O", "4c", 0.492, 0.25, 0.587], ["O", "8d", 0.062, 0.5307, 0.6861], ["O", "8d", 0.0958, 0.0664, 0.2081], ["O", "8d", 0.242, 0.534, 0.7724]], "relaxed_in": "r²SCAN", "starting_structure": "a calculated one from the Materials Project"}, "ground_state": {"method": "r²SCAN", "program": "dft", "energy_above_hull_meV_per_atom": 52, "magnetic_order": "none"}, "run_times": {"this_property": ["r²SCAN relaxation in a fixed cell for the elastic constants, 7 runs (56 atoms, 30 k-points): from 67 s (3 steps) to 8.4 min (6 steps) on 4 vCPUs, summing to 26 min."]}}